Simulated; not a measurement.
{"formula": "K4PaPu3O12", "space_group": "I4/mmm", "property": "magnetic ground state among collinear orders", "method": {"name": "r²SCAN", "program": "dft", "known_error": "On compounds of Ce, Yb and the actinides in our tests, it told rightly whether a magnet has a net moment or is an antiferromagnet in 29 of 41, and gave moments to 30 of 43 that have no magnetic order."}, "notes": ["The moments are spins alone, and a site's is that within a sphere whose radius is about 0.4 of its atom's shortest bond.", "A label such as Pu2 counts that element's sites, in the structure's order.", "The values with spin–orbit coupling rest on a further run, with no atom moved and the spins started along c. All the others leave it out. A small change in an actinide's spin doesn't show that the coupling matters little.", "Few compounds of Pa have been made, so a missing competing phase is likelier than usual.", "A partly filled 5f shell has several states in r²SCAN, and a calculation can end in one that is up to 0.1 eV per atom above the lowest, with another gap and another ranking of the magnetic orders. An order of the 5f electrons can distort a crystal far more here than it really does: in our tests it strained a cubic one by 3.5%.", "The moments on plutonium are the spins alone, without the orbital moment, which opposes the spin and is usually as large or larger. The real moments on plutonium, and their order, may be quite different, or they may vanish.", "r²SCAN puts the filled 5f levels of plutonium too high and the empty ones too low, so the real gap may be much wider than r²SCAN's, as it was by 1.5 to 2 eV in our tests of three dioxides.", "The ground state's two gaps alone don't show whether spin–orbit coupling has inverted the bands.", "With spin–orbit coupling a gap in r²SCAN is usually too narrow, unless the bands are inverted, so it needn't be nearer the real one than the gap without."], "caution": "Some of these results are doubtful; see the notes after them.", "values": {"magnetic_order": "ferrimagnetic", "kind_of_order_is_decided_in_this_method": false, "net_moment_μB_per_formula_unit": 3.0, "magnetisation_T": 0.11, "site_moments_μB": {"Pu2": 2.83, "Pu1": -2.81, "O4": 0.07, "O1": -0.13, "O3": -0.11}, "with_spin_orbit": {"sizes_of_spin_moments_μB": {"Pu": 2.64}, "net_spin_moment_μB_per_formula_unit": 2.84}, "without_it_on_the_same_k_points": {"sizes_of_spin_moments_μB": {"Pu": 2.82}, "net_spin_moment_μB_per_formula_unit": 3.0}, "list_of_orders_from_another_structure_or_filling": [{"order": "the ground state's order (spins opposed in 2/3 of the Pu–Pu pairs at 4.28 Å)", "energy_meV_per_magnetic_atom": -106}, {"order": "parallel spins", "energy_meV_per_magnetic_atom": 0}, {"order": "spins opposed in 1/3 of the Pu–Pu pairs at 4.28 Å", "energy_meV_per_magnetic_atom": 0.5}, {"order": "spins opposed in all of the Pu–Pu pairs at 4.28 Å", "energy_meV_per_magnetic_atom": 163}]}, "structure": {"cell": {"a": 8.578, "c": 8.596}, "sites": [["K", "8f", 0.25, 0.25, 0.25], ["Pa", "2a", 0, 0, 0], ["Pu", "2b", 0, 0, 0.5], ["Pu", "4c", 0, 0.5, 0], ["O", "4d", 0, 0.5, 0.25], ["O", "4e", 0, 0, 0.2359], ["O", "8i", 0.2612, 0, 0], ["O", "8j", 0.2589, 0.5, 0]], "relaxed_in": "r²SCAN", "starting_structure": "a calculated one from the Alexandria database"}, "ground_state": {"method": "r²SCAN", "program": "dft", "energy_above_hull_meV_per_atom": 40}, "notes_on_the_results": {"notes": ["By their coarse meshes of k-points, the list's energies can be several meV off.", "The crystal's relaxation began in space group Im-3m with 20 atoms in the primitive cell, and didn't keep that symmetry.", "The magnetic order is undecided, since most of the net moment is that of Pu spins, alone or in chains or layers, on which the other spins' couplings largely cancel, and no order was obtained that differs only in that these alternate. The values are for the one that ends lowest. Spins are opposed in all of the Pu1–Pu2 pairs at 4.29 Å and in none of the Pu2–Pu2 pairs at 4.30 Å. The pairs that O bridges at over 140° are Pu–O–Pu at 4.29 Å (180°), 2/3 opposed.", "This is the lowest state found from five collinear starts. The list's distances and energies, per Pu, are from rougher runs with fewer k-points, on the structure to which parallel spins first relaxed. With the two compared states relaxed and with the full k-points, this state lies 1.5 meV per Pu below parallel spins. The list leaves out the state without moments, which lies at +1407. In the list, the states at −106 and +163 are metals.", "Parallel spins gain 120 meV per Pu by a distortion that changes the crystal's symmetry, to which an opposed order led, and the comparison allows for that. Much of that gain may come from another filling of the f orbitals, and not from the atoms' moves.", "The list is from before parallel spins gained 120 meV per Pu, so its differences hold much of that gain, and aren't couplings of the spins."]}}